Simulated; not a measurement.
{"series": "Guests making the same hops into vacancies of amorphous W₅₀Si₂₀N₃₀, in which only the guest changes", "guest": "Zr", "host": "amorphous W₅₀Si₂₀N₃₀", "what": "One Zr atom on a site of W, hopping into a vacancy of that site's element beside it. A real glass needn't diffuse by vacancies, which can close up, above all when it's warm.", "method": "Plane-wave PAW DFT in our DFT code, in neutral cells at the host's own lattice, with a Gaussian smearing of 0.1 eV and no vibrational terms. r²SCAN relaxed the atoms to about 0.025 eV/Å, and ran climbing-image elastic bands to 0.06, at the one k-point (¼, ¼, ¼) and without the program's default test that a top has only one unstable direction. Its energies are single points with a search for lower electronic states, on a shifted 2×2×2 mesh, with a smooth cutoff centred on 510 eV, and are extrapolated to no smearing. PBEsol and RPBE have the same structures, scaled to the host's volume in that functional, with no relaxation or search of their own, so a very low barrier can come out negative. They start from r²SCAN's state, or for a foreign guest from V to Ni afresh, with a moment on it.", "search": "The learned potential PET-MAD-S 1.6 tried 24 random vacancies, each with up to three of its nearest like atoms. 24 stayed open at both ends of a hop with a barrier, and each took its easiest such hop. r²SCAN ran 12 of them for the host's own atom, and these are among those that it confirmed. So they aren't a fair sample of all its sites, and probably favour that atom over a guest. A guest starts from that atom's band. The potential also relaxed three bowed paths for it, and r²SCAN ran the lowest that went another way, if that was about as low. Other neighbours' hops, and the vacancy's way back round the guest, weren't tried.", "definitions": "The substitution energy is that of exchanging a host atom for the guest, with both elements as reservoirs. It and the binding count from any lower state to which the host relaxed once its atom was put back (host_settled_by_eV). A vacancy's formation energy is against its own element too. The binding is positive where the guest makes the vacancy cheaper to form. The barrier is the path's top over its start. The activation over the host's own atom is the guest's barrier, less that atom's on the same hop and less the binding. An element's reference is its crystal, relaxed in each functional: hexagonal close-packed Zr; body-centred cubic W. A rate is (kT/h) exp(−barrier/kT), with that prefactor assumed, for a guest that is already at the start. It ignores the hop back, and so is no rate of diffusion. Neighbours lie within 0.45 Å of the sum of the two covalent radii. Charges and volumes are Bader's, and are null where the program warned of unstable basins at or beside the guest, and for Be, whose charges proved erratic. Moments are Hirshfeld's, and in a host that is otherwise no magnet a small one on the cell alone may be an artefact. atoms_near lists those within 3.6 Å of the guest, by their x, y and z from it in Å. band is at the one k-point, and gives each image's distance of the guest from its start in Å, and its energy in eV. Of the other bands, an unfinished one was usually stopped as too high, so its top is no saddle, and one to no well ends under 0.05 eV below its top. band's_warnings are the program's own codes. estimated_change_at_a_relaxed_volume_eV comes from the pressures and the bulk modulus, and isn't included in any value.", "lab_check": "This sort of host hasn't been checked. In metallic glasses, changes between guests in the main method's mean activation over the host's own atom missed those in measured activation energies of diffusion by 105% of their size.", "known_errors": "Sites differ, and one guest's barriers in one host scatter by a median 60% of their mean. A missed path leaves a barrier too high. Twice as many bowed paths from another seed moved 48 barriers by a mean of 0.000 eV (0.0% of their mean size). Going from the one k-point to the mesh moved 1309 barriers of voids and vacancies by a mean of 0.05 eV (5% of their mean size), and a 3×3×3 mesh then moved 16 voids' barriers by a mean of 0.02 eV (1% of their mean size). VASP's r²SCAN, on the same structures, differed from 23 barriers by a mean of 0.005 eV (0.5% of their mean size). The test of a top's order left 13 voids' barriers unchanged, 12 of them in metallic glasses. Three more, in trial cells of nitrides, gave no comparison, as the repeat found a lower start. No larger cell was tried.", "note": "These cells have only 0.4 to 0.9 N beside each Si, against 2.2 to 3.2 in our W–Si–N glasses with more N. So fast a quench may leave too few Si–N bonds, and the effect on these values is untested.", "the_host": {"cells": "3 periodic cells with no surface, chosen from four or five for a low energy and no strong Bragg peak, though so small a cell can be partly ordered or demixed. Learned potentials quenched them from the melt (NEP89, under 1 GPa, at about 8 and 30 K/ps; PET-MAD-S 1.6 at about 200 K/ps), with springs to keep hot anions from pairing. The learned PET-MAD-S 1.6 annealed each briefly and kept whichever of 340 or more local disturbances, swaps of unlike atoms among them, lowered it, and r²SCAN relaxed it to about zero stress. Such a glass can still settle further, and a deposited film can be more porous, less pure or crystalline.", "atoms_in_a_cell": {"N": 33, "Si": 22, "W": 55}, "in_r²SCAN_without_spin": {"density_g_cm3": 13.04, "one_cell's_rough_bulk_modulus_GPa": 250, "states_at_the_Fermi_level_per_eV_and_atom": 0.35, "mean_Bader_charges_e": {"N": -1.6, "Si": 0.22, "W": 0.87}}}, "over_the_hops": {"on_W_sites": {"substitution_energy_eV": {"count": 4, "mean": {"r²SCAN": -1.7, "PBEsol": -1.55, "RPBE": -1.55}, "r²SCAN's_range": [-2.6, -0.59], "r²SCAN's_standard_error": 0.42, "methods'_agreement_beyond_0.05_eV": {"on_each_member's_sign": {"agree": 4, "disagree": 0}, "on_each_pair's_order": {"agree": 6, "disagree": 0}}}, "binding_to_the_vacancy_eV": {"count": 3, "mean": {"r²SCAN": 0.81, "PBEsol": 0.63, "RPBE": 0.7}, "r²SCAN's_range": [-0.02, 1.76], "r²SCAN's_standard_error": 0.52, "methods'_agreement_beyond_0.05_eV": {"on_each_member's_sign": {"agree": 2, "disagree": 0, "too_close_to_tell": 1}, "on_each_pair's_order": {"agree": 3, "disagree": 0}}}, "barrier_eV": {"count": 4, "mean": {"r²SCAN": 0.79, "PBEsol": 0.73, "RPBE": 0.71}, "r²SCAN's_range": [0.12, 1.79], "r²SCAN's_standard_error": 0.35, "methods'_agreement_beyond_0.05_eV": {"on_each_member's_sign": {"agree": 3, "disagree": 1}, "on_each_pair's_order": {"agree": 5, "disagree": 1}}}, "activation_over_the_host's_own_atom_eV": {"count": 3, "mean": {"r²SCAN": -1.41, "PBEsol": -1.36, "RPBE": -1.29}, "r²SCAN's_range": [-2.26, 0.23], "r²SCAN's_standard_error": 0.82, "methods'_agreement_beyond_0.05_eV": {"on_each_member's_sign": {"agree": 3, "disagree": 0}, "on_each_pair's_order": {"agree": 3, "disagree": 0}}}}}, "hops": [{"hop": 1, "cell": 1, "between_sites_of": "W", "doubts": ["Some of these results are doubtful; see the notes after them."], "barrier_eV": {"r²SCAN": 0.12, "PBEsol": -0.13, "RPBE": 0.02}, "end_over_start_eV": {"r²SCAN": 0.07, "PBEsol": -0.22, "RPBE": -0.01}, "substitution_energy_eV": {"r²SCAN": -1.91, "PBEsol": -1.78, "RPBE": -1.74}, "binding_to_the_vacancy_eV": {"r²SCAN": 1.76, "PBEsol": 1.28, "RPBE": 1.52}, "activation_over_the_host's_own_atom_eV": {"r²SCAN": -2.26, "PBEsol": -2.13, "RPBE": -2.09}, "barrier_of_the_host's_own_atom_eV": {"r²SCAN": 0.62, "PBEsol": 0.72, "RPBE": 0.6}, "vacancy's_formation_energy_with_no_guest_eV": {"r²SCAN": 0.87, "PBEsol": 1.11, "RPBE": 0.58}, "log10_of_the_hop's_rate_per_s": {"100 °C": {"r²SCAN": 11.3, "PBEsol": 12.9, "RPBE": 12.6, "spread": 1.6}, "400 °C": {"r²SCAN": 12.3, "PBEsol": 13.1, "RPBE": 13.0, "spread": 0.8}}, "in_r²SCAN": {"with_no_vacancy": {"distance_from_the_site_Å": 0.1, "neighbours": {"N": {"count": 4, "shortest_Å": 2.18, "mean_Å": 2.27}, "Si": {"count": 3, "shortest_Å": 2.66, "mean_Å": 2.91}, "W": {"count": 8, "shortest_Å": 2.66, "mean_Å": 3.23}}, "charge_e": 1.72, "volume_Å³": 12.3, "moment_μB": 0.0}, "at_the_start": {"neighbours": {"N": {"count": 5, "shortest_Å": 2.13, "mean_Å": 2.37}, "Si": {"count": 1, "shortest_Å": 3.14, "mean_Å": 3.14}, "W": {"count": 6, "shortest_Å": 2.84, "mean_Å": 3.08}}, "charge_e": 1.96, "volume_Å³": 13.1, "moment_μB": 0.0, "atoms_near": "N -0.40 1.14 1.76; N 0.96 -1.86 0.59; N -0.03 1.22 -2.10; N -1.77 -0.85 -1.50; N 2.39 -0.27 -1.08; W -2.07 1.31 -1.45; W 2.07 1.74 -0.94; N 0.56 2.86 -0.35; Si 2.48 -1.90 -0.29; W 1.55 1.56 2.25; W -1.01 2.87 0.88; W 1.46 -1.37 2.51; W -3.06 -1.17 0.03"}, "at_the_top": {"neighbours": {"N": {"count": 4, "shortest_Å": 2.09, "mean_Å": 2.39}, "W": {"count": 10, "shortest_Å": 2.84, "mean_Å": 3.31}}, "charge_e": 1.87, "volume_Å³": 14.2, "moment_μB": 0.0}, "moving_most_across_the_top": "the guest", "at_the_end": {"neighbours": {"N": {"count": 4, "shortest_Å": 2.1, "mean_Å": 2.3}, "W": {"count": 9, "shortest_Å": 2.79, "mean_Å": 3.26}}, "charge_e": 1.91, "volume_Å³": 13.9, "moment_μB": 0.0}, "jump_Å": 1.25, "neighbours_left_behind": 4, "other_atoms_that_moved_over_1_Å": [], "band": [[0.0, 0.0], [0.0, 0.02], [0.1, 0.06], [0.2, 0.14], [0.5, 0.22], [0.7, 0.26], [0.9], [1.1, 0.25], [1.2, 0.23]], "moved_with_spin": false, "rise_in_the_cell's_pressure_from_start_to_top_GPa": -0.56, "estimated_change_at_a_relaxed_volume_eV": {"barrier": 0.01}}, "notes_on_the_results": {"doubts": ["The end lies under 0.05 eV below the top, on the band or in the single points, so the guest may fall straight back."]}}, {"hop": 2, "cell": 2, "between_sites_of": "W", "barrier_eV": {"r²SCAN": 0.64, "PBEsol": 0.55, "RPBE": 0.69}, "substitution_energy_eV": {"r²SCAN": -0.59, "PBEsol": -0.57, "RPBE": -0.54}, "binding_to_the_vacancy_eV": {"r²SCAN": 0.68, "PBEsol": 0.67, "RPBE": 0.61}, "activation_over_the_host's_own_atom_eV": {"r²SCAN": -2.2, "PBEsol": -2.04, "RPBE": -2.01}, "barrier_of_the_host's_own_atom_eV": {"r²SCAN": 2.16, "PBEsol": 1.92, "RPBE": 2.09}, "vacancy's_formation_energy_with_no_guest_eV": {"r²SCAN": 1.07, "PBEsol": 1.34, "RPBE": 0.92}, "log10_of_the_hop's_rate_per_s": {"100 °C": {"r²SCAN": 4.3, "PBEsol": 5.5, "RPBE": 3.6, "spread": 1.9}, "400 °C": {"r²SCAN": 8.4, "PBEsol": 9.0, "RPBE": 8.0, "spread": 1.0}}, "in_r²SCAN": {"with_no_vacancy": {"distance_from_the_site_Å": 0.0, "neighbours": {"N": {"count": 1, "shortest_Å": 2.05, "mean_Å": 2.05}, "Si": {"count": 4, "shortest_Å": 2.63, "mean_Å": 2.74}, "W": {"count": 9, "shortest_Å": 2.8, "mean_Å": 3.1}}, "charge_e": 1.49, "volume_Å³": 12.4, "moment_μB": 0.0}, "at_the_start": {"neighbours": {"N": {"count": 1, "shortest_Å": 2.07, "mean_Å": 2.07}, "Si": {"count": 5, "shortest_Å": 2.67, "mean_Å": 2.86}, "W": {"count": 8, "shortest_Å": 2.86, "mean_Å": 3.14}}, "charge_e": 1.57, "volume_Å³": 13.3, "moment_μB": 0.0}, "at_the_top": {"neighbours": {"N": {"count": 2, "shortest_Å": 2.13, "mean_Å": 2.3}, "Si": {"count": 4, "shortest_Å": 2.66, "mean_Å": 2.83}, "W": {"count": 7, "shortest_Å": 2.77, "mean_Å": 3.23}}, "charge_e": 1.71, "volume_Å³": 13.6, "moment_μB": 0.0}, "moving_most_across_the_top": "the guest", "at_the_end": {"neighbours": {"N": {"count": 3, "shortest_Å": 2.17, "mean_Å": 2.22}, "Si": {"count": 3, "shortest_Å": 2.75, "mean_Å": 2.88}, "W": {"count": 11, "shortest_Å": 2.85, "mean_Å": 3.22}}, "charge_e": 1.78, "volume_Å³": 12.0, "moment_μB": 0.0}, "jump_Å": 2.55, "neighbours_left_behind": 7, "other_atoms_that_moved_over_1_Å": ["Si 2.4"], "band": [[0.0, 0.0], [0.3, 0.28], [1.2, 0.71], [1.9, 0.48], [2.4, -0.23], [2.4, -0.68], [2.5, -1.32], [2.5, -1.61], [2.5, -1.43]], "band's_warnings": ["neb_end_point"], "moved_with_spin": false, "rise_in_the_cell's_pressure_from_start_to_top_GPa": -1.1, "estimated_change_at_a_relaxed_volume_eV": {"barrier": -0.02}}, "notes_on_the_results": {"doubts": ["At the end, a host atom lies over 1 Å from its place in the hop of the host's own atom."]}}, {"hop": 3, "cell": 2, "between_sites_of": "W", "no_binding": "Beside the vacancy the guest led to an arrangement that is lower for the host's own atom too, and that gain would count as binding.", "doubts": ["Some of these results are doubtful; see the notes after them."], "barrier_eV": {"r²SCAN": 0.61, "PBEsol": 0.65, "RPBE": 0.48}, "end_over_start_eV": {"r²SCAN": 0.58, "PBEsol": 0.62, "RPBE": 0.43}, "substitution_energy_eV": {"r²SCAN": -2.6, "PBEsol": -2.34, "RPBE": -2.4}, "barrier_of_the_host's_own_atom_eV": {"r²SCAN": 0.49, "PBEsol": 0.6, "RPBE": 0.44}, "log10_of_the_hop's_rate_per_s": {"100 °C": {"r²SCAN": 4.7, "PBEsol": 4.2, "RPBE": 6.5, "spread": 2.3}, "400 °C": {"r²SCAN": 8.6, "PBEsol": 8.3, "RPBE": 9.6, "spread": 1.3}}, "in_r²SCAN": {"with_no_vacancy": {"distance_from_the_site_Å": 0.3, "neighbours": {"N": {"count": 4, "shortest_Å": 2.08, "mean_Å": 2.12}, "W": {"count": 10, "shortest_Å": 2.84, "mean_Å": 3.22}}, "charge_e": 2.03, "volume_Å³": 11.8, "moment_μB": 0.0}, "at_the_start": {"neighbours": {"N": {"count": 4, "shortest_Å": 2.03, "mean_Å": 2.23}, "Si": {"count": 1, "shortest_Å": 3.02, "mean_Å": 3.02}, "W": {"count": 7, "shortest_Å": 2.96, "mean_Å": 3.18}}, "charge_e": 1.99, "volume_Å³": 13.2, "moment_μB": 0.0}, "at_the_top": {"neighbours": {"N": {"count": 2, "shortest_Å": 2.05, "mean_Å": 2.3}, "Si": {"count": 2, "shortest_Å": 2.67, "mean_Å": 2.8}, "W": {"count": 8, "shortest_Å": 2.97, "mean_Å": 3.25}}, "charge_e": 1.73, "volume_Å³": 14.4, "moment_μB": 0.0}, "moving_most_across_the_top": "the guest", "at_the_end": {"neighbours": {"N": {"count": 2, "shortest_Å": 2.06, "mean_Å": 2.23}, "Si": {"count": 2, "shortest_Å": 2.7, "mean_Å": 2.81}, "W": {"count": 7, "shortest_Å": 2.93, "mean_Å": 3.18}}, "charge_e": 1.73, "volume_Å³": 14.4, "moment_μB": 0.0}, "jump_Å": 1.66, "neighbours_left_behind": 5, "other_atoms_that_moved_over_1_Å": [], "band": [[0.0, 0.0], [0.2, 0.03], [0.6, 0.07], [0.8, 0.11], [0.9, 0.14], [1.0, 0.18], [1.1, 0.31], [1.1, 0.42], [1.3, 0.48], [1.5, 0.55], [1.7, 0.54]], "moved_with_spin": false, "rise_in_the_cell's_pressure_from_start_to_top_GPa": 0.03, "estimated_change_at_a_relaxed_volume_eV": {"barrier": 0.0}}, "notes_on_the_results": {"doubts": ["The end lies under 0.05 eV below the top, on the band or in the single points, so the guest may fall straight back.", "At the start, a host atom lies over 1 Å from its place in the hop of the host's own atom."]}}, {"hop": 4, "cell": 3, "between_sites_of": "W", "barrier_eV": {"r²SCAN": 1.79, "PBEsol": 1.87, "RPBE": 1.65}, "end_over_start_eV": {"r²SCAN": 0.37, "PBEsol": 0.36, "RPBE": 0.31}, "substitution_energy_eV": {"r²SCAN": -1.68, "PBEsol": -1.53, "RPBE": -1.53}, "binding_to_the_vacancy_eV": {"r²SCAN": -0.02, "PBEsol": -0.06, "RPBE": -0.04}, "activation_over_the_host's_own_atom_eV": {"r²SCAN": 0.23, "PBEsol": 0.11, "RPBE": 0.25}, "barrier_of_the_host's_own_atom_eV": {"r²SCAN": 1.58, "PBEsol": 1.82, "RPBE": 1.44}, "vacancy's_formation_energy_with_no_guest_eV": {"PBEsol": 1.72, "RPBE": 1.43}, "log10_of_the_hop's_rate_per_s": {"100 °C": {"r²SCAN": -11.2, "PBEsol": -12.4, "RPBE": -9.4, "spread": 3.0}, "400 °C": {"r²SCAN": -0.2, "PBEsol": -0.8, "RPBE": 0.8, "spread": 1.6}}, "in_r²SCAN": {"with_no_vacancy": {"distance_from_the_site_Å": 0.3, "neighbours": {"N": {"count": 2, "shortest_Å": 2.09, "mean_Å": 2.19}, "Si": {"count": 3, "shortest_Å": 2.66, "mean_Å": 2.73}, "W": {"count": 9, "shortest_Å": 2.87, "mean_Å": 3.11}}, "charge_e": 1.64, "volume_Å³": 12.2, "moment_μB": 0.0}, "at_the_start": {"neighbours": {"N": {"count": 2, "shortest_Å": 2.13, "mean_Å": 2.22}, "Si": {"count": 3, "shortest_Å": 2.61, "mean_Å": 2.72}, "W": {"count": 8, "shortest_Å": 2.88, "mean_Å": 3.15}}, "charge_e": 1.6, "volume_Å³": 12.9, "moment_μB": 0.0, "atoms_near": "N -0.19 -0.16 -2.11; N 1.49 -1.68 0.59; Si -1.37 0.65 2.12; Si -2.55 0.78 -0.65; Si 1.43 2.33 -0.58; W 2.74 0.02 0.90; W -0.26 -2.90 0.37; W -2.50 -1.37 0.74; W 1.71 0.51 -2.35; W 0.64 -1.15 2.70; W -0.26 -2.04 -2.62; W -1.95 2.72 0.84; N -2.29 1.41 -2.32"}, "at_the_top": {"neighbours": {"N": {"count": 1, "shortest_Å": 2.79, "mean_Å": 2.79}, "Si": {"count": 2, "shortest_Å": 2.51, "mean_Å": 2.68}, "W": {"count": 7, "shortest_Å": 2.72, "mean_Å": 3.04}}, "charge_e": 1.34, "volume_Å³": 15.1, "moment_μB": 0.0}, "moving_most_across_the_top": "the guest", "at_the_end": {"neighbours": {"N": {"count": 1, "shortest_Å": 2.18, "mean_Å": 2.18}, "Si": {"count": 3, "shortest_Å": 2.52, "mean_Å": 2.86}, "W": {"count": 9, "shortest_Å": 2.81, "mean_Å": 3.01}}, "charge_e": 1.5, "volume_Å³": 12.9, "moment_μB": 0.0}, "jump_Å": 3.08, "neighbours_left_behind": 8, "other_atoms_that_moved_over_1_Å": [], "band": [[0.0, 0.0], [0.1, 0.03], [0.4, 0.11], [0.8, 0.4], [1.2, 0.98], [1.7, 1.45], [2.0, 1.69], [2.4, 1.37], [2.8, 0.83], [3.0, 0.46], [3.1, 0.34]], "moved_with_spin": false, "rise_in_the_cell's_pressure_from_start_to_top_GPa": 0.81, "estimated_change_at_a_relaxed_volume_eV": {"barrier": -0.02}}}], "run_times": ["r²SCAN relaxations and elastic bands in our DFT code, for a hop into a vacancy, 4 runs (109 atoms): 31 to 70 s each on one H200.", "searches for lower electronic states, and single points in r²SCAN, PBEsol and RPBE, in our DFT code, 4 runs (109 atoms): 2,200 to 2,543 s each on 16 vCPUs (AMD EPYC).", "a search for paths on the learned potential PET-MAD-S 1.6, 4 runs (109 atoms): 299 to 798 s each on 4 vCPUs (AMD EPYC, Intel Xeon).", "r²SCAN relaxations and elastic bands in our DFT code, for a hop into a vacancy, 4 runs (109 atoms): 29 to 77 s each on one H100.", "searches for lower electronic states, and single points in r²SCAN, PBEsol and RPBE, in our DFT code, 8 runs (109 to 110 atoms): 33 to 119 s each on one H100.", "r²SCAN relaxations in our DFT code, of a guest on the host's site, 4 runs (110 atoms): 144 to 231 s each on 8 vCPUs (AMD EPYC 9755).", "r²SCAN relaxation of an element's crystal in our DFT code, 2 runs (1 to 2 atoms): 9 to 12 s each on 8 vCPUs (AMD EPYC).", "PBEsol relaxation of an element's crystal in our DFT code, 2 runs (1 to 2 atoms): 7 to 8 s each on 8 vCPUs (AMD EPYC).", "RPBE relaxation of an element's crystal in our DFT code, 2 runs (1 to 2 atoms): 8 to 9 s each on 8 vCPUs (AMD EPYC).", "searches for lower electronic states, and single points in r²SCAN, PBEsol and RPBE, in our DFT code, 3 runs (110 atoms): 29 to 40 s each on one H200."]}